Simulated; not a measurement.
{"formula": "CrNbSe4S", "space_group": "P2_1/m", "property": "magnetic ground state among collinear orders", "method": {"name": "r²SCAN+rVV10", "program": "dft", "known_error": "On metals of V to Ni other than oxides and halides in our tests, it told rightly whether a magnet has a net moment or is an antiferromagnet in 82 of 96, made strong magnets' net moments 14% too large on average, and gave moments to 13 of 22 that have no magnetic order. Its competing phases and elements may have used one too. Put on one zero, their energies agreed within 0.13 meV per atom in nine of ten, but about one magnetic run in fifty ended in another state."}, "notes": ["The moments are spins alone, and a site's is that within a sphere whose radius is about 0.4 of its atom's shortest bond.", "A label such as Se1 counts that element's sites, in the structure's order.", "The polarisation is averaged over about 0.1 eV.", "Moments that are too large can reverse the polarisation's sign, as they do in iron.", "In our tests, without rVV10, r²SCAN made most magnetic metals' net moments too large, a few by over half. A weak moment can be several times too large, and even a large one may not be real.", "Without a U, r²SCAN+rVV10 can turn an insulating sulfide or selenide with moments into a metal, as r²SCAN did GaV₄S₈ in our tests, though most such metals had no gap in HSE06 either."], "caution": "Some of these results are doubtful; see the notes after them.", "values": {"magnetic_order": "ferromagnetic", "kind_of_order_is_decided_in_this_method": false, "net_moment_μB_per_formula_unit": 2.86, "magnetisation_T": 0.23, "site_moments_μB": {"Cr": 2.77, "Nb": 0.08, "Se1": -0.13, "Se4": -0.11}, "spin_polarisation_at_fermi_level_percent": 29, "list_of_orders": [{"order": "parallel spins", "energy_meV_per_magnetic_atom": 0}, {"order": "spins opposed in none of the Cr–Cr pairs at 3.50 Å, none at 3.58 Å, none at 7.32 Å and all at 7.62 Å", "energy_meV_per_magnetic_atom": 0.8}, {"order": "spins opposed in none of the Cr–Cr pairs at 3.50 Å, none at 3.58 Å, all at 7.32 Å and none at 7.62 Å", "energy_meV_per_magnetic_atom": 6.1}, {"order": "spins opposed in none of the Cr–Cr pairs at 3.50 Å, none at 3.58 Å, all at 7.32 Å and all at 7.62 Å", "energy_meV_per_magnetic_atom": 6.2}, {"order": "spins opposed in all of the Cr–Cr pairs at 3.50 Å, half at 3.58 Å, half at 7.32 Å and half at 7.62 Å", "energy_meV_per_magnetic_atom": 24}]}, "structure": {"cell": {"a": 9.131, "b": 3.5, "c": 10.192, "beta": 115.61}, "sites": [["Cr", "2e", 0.0734, 0.25, 0.387], ["Nb", "2e", 0.7787, 0.25, 0.8745], ["Se", "2e", 0.1381, 0.25, 0.6505], ["Se", "2e", 0.324, 0.25, 0.9855], ["Se", "2e", 0.4609, 0.25, 0.2429], ["Se", "2e", 0.72, 0.25, 0.5886], ["S", "2e", 0.0247, 0.25, 0.1335]], "relaxed_in": "r²SCAN+rVV10", "starting_structure": "a calculated one, made by putting other elements into a structure from the Materials Project or the Crystallography Open Database and relaxing it with the learned potential PET-OMat"}, "ground_state": {"method": "r²SCAN+rVV10", "program": "dft", "energy_above_hull_meV_per_atom": 0}, "notes_on_the_results": {"notes": ["By their coarse meshes of k-points, the list's energies can be several meV off.", "The magnetic order is undecided, since the lowest states are too close to rank with confidence. One of them has opposed spins and no net moment, and the values are for another.", "This is the lowest state found from 16 collinear starts. The list's distances and energies, per Cr, are from rougher runs with fewer k-points, on the structure relaxed from parallel spins. With the two compared states relaxed and with the full k-points, the best other state lies 1.6 meV per Cr higher. The list leaves out further states, from +13.5 up."]}}